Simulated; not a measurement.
{"formula": "C10H16N2O9S3", "space_group": "P-1", "property": "effective masses", "method": {"name": "r²SCAN+rVV10 without spin–orbit coupling or phonons, as the bare bands' conductivity masses, averaged over each edge's carriers at 300 K", "program": "The DFT code and BoltzTraP2 26.3.1"}, "notes": ["A carrier's mass is the harmonic mean over directions.", "The distance to the next band is the least at one k-point, among the states within 0.1 eV of the edge.", "A density-of-states mass gives the effective density of states at 300 K, and can lie under the conductivity mass where a band isn't parabolic.", "Values are capped at 50 mₑ. A heavier mass is only rough, and the interpolation's noise can make it far too light.", "Coordinates of k are in the reciprocal axes of the conventional cell.", "The remaining notes are on the crystal's structure and ground state.", "In a crystal of molecules, the gap in r²SCAN+rVV10 was typically 35 to 45% narrower than by G₀W₀ in our tests."], "caution": "Some of these results are doubtful; see the notes after them.", "values": {"electron_mass_mₑ": 17, "electron_masses_by_direction_mₑ": {"at 2° from [01−1]": 6.6, "at 9° from the normal to the bc plane": 48, "at 23° from b": "over 50"}, "electron_density_of_states_mass_mₑ": 11, "effective_density_of_conduction_states_at_300_K_per_cm3": 8.8e+20, "conduction_bottom_at": "near k = (0.11, 0.13, 0.11)", "distance_to_the_next_conduction_band_eV": 0.0, "hole_mass_mₑ": "over 50", "hole_masses_by_direction_mₑ": {"along [110]": 37, "at 6° from [1−10]": "over 50", "at 4° from the normal to the ab plane": "over 50"}, "hole_density_of_states_mass_mₑ": 21, "effective_density_of_valence_states_at_300_K_per_cm3": 2.5e+21, "valence_top_at": "zone-boundary point k = (0.5, 0, 0.5)", "distance_to_the_next_valence_band_eV": 0.0}, "structure": {"cell": {"a": 7.865, "b": 8.413, "c": 12.648, "alpha": 74.84, "beta": 78.88, "gamma": 67.68}, "sites": [["C", "2i", 0.0287, 0.491, 0.167], ["C", "2i", 0.0416, 0.742, 0.5366], ["C", "2i", 0.1559, 0.7003, 0.3511], ["C", "2i", 0.2593, 1.0005, 0.0439], ["C", "2i", 0.2794, 0.7319, 0.2453], ["C", "2i", 0.2962, 0.8401, 0.4382], ["C", "2i", 0.3304, 0.7311, 0.7659], ["C", "2i", 0.3507, 0.5743, 0.1885], ["C", "2i", 0.3974, 0.1445, 0.6281], ["C", "2i", 0.4499, 0.765, 0.2616], ["H", "2i", 0.0207, 0.5492, 0.8933], ["H", "2i", 0.0356, 0.8298, 0.5875], ["H", "2i", 0.0703, 0.388, 0.8111], ["H", "2i", 0.0665, 0.3843, 0.238], ["H", "2i", 0.0953, 0.2312, 0.4843], ["H", "2i", 0.0966, 0.6052, 0.5792], ["H", "2i", 0.1605, 0.1112, -0.0051], ["H", "2i", 0.2568, 0.6386, 0.7904], ["H", "2i", 0.2637, 0.8405, 0.7019], ["H", "2i", 0.315, 0.89, 0.0027], ["H", "2i", 0.3223, 0.1131, 0.7075], ["H", "2i", 0.3086, 0.2635, 0.5787], ["H", "2i", 0.3441, 0.7745, 0.8364], ["H", "2i", 0.3651, 0.0387, 0.0635], ["H", "2i", 0.4433, 0.0377, 0.5849], ["H", "2i", 0.4704, 0.5872, 0.1305], ["O", "2i", 0.033, 0.0806, 0.85], ["O", "2i", 0.0519, 0.6219, 0.3566], ["O", "2i", 0.1021, 0.0725, 0.2345], ["O", "2i", 0.1772, 0.6812, 0.0087], ["O", "2i", 0.2916, 0.9057, 0.5137], ["O", "2i", 0.3409, 0.262, 0.3198], ["O", "2i", 0.3616, 0.3678, 0.0674], ["O", "2i", 0.4158, 0.2574, 0.8073], ["O", "2i", 0.4708, 0.4426, 0.3848], ["N", "2i", 0.1627, 0.7707, 0.4353], ["N", "2i", 0.4407, 0.8243, 0.3535], ["S", "2i", 0.1271, 0.9481, 0.168], ["S", "2i", 0.2296, 0.5286, 0.0969], ["S", "2i", 0.4497, 0.3735, 0.2964]], "relaxed_in": "r²SCAN+rVV10", "starting_structure": "a measured one from the Crystallography Open Database"}, "ground_state": {"method": "r²SCAN+rVV10", "program": "dft", "energy_above_hull_meV_per_atom": 245, "magnetic_order": "none"}, "notes_on_the_results": {"notes": ["Electrons, whose edge lies at a point near k = (0.11, 0.13, 0.11): 6.60 mₑ at 2° from [01−1], 48.2 at 9° from the normal to the bc plane and 140 at 23° from b, with a harmonic mean of 16.7. Their density-of-states mass, with all bands and valleys, is 10.7 mₑ. At the edge's own wavevector, the next band lies 0.15 eV higher. Among the states within 0.1 eV of the edge, that vertical distance falls to zero.", "The valence band comes within 0.02 eV of its top at a point near k = (0.11, 0.13, 0.11) too.", "Holes, whose edge lies at the zone-boundary point k = (0.5, 0, 0.5): 36.8 mₑ along [110], 450 at 6° from [1−10] and 730 at 4° from the normal to the ab plane, with a harmonic mean of 98. Their band comes within 0.02 eV of that edge at a point near k = (0.11, 0.13, 0.11), where the gap counts as direct. Their density-of-states mass, with all bands and valleys, is 21.3 mₑ. At the edge's own wavevector, the next band lies 0.06 eV lower. Among the states within 0.1 eV of the edge, that vertical distance falls to zero.", "HSE06 puts the conduction bottom at Γ, so the electrons' masses may differ from these.", "HSE06 puts the valence top at zone-boundary point k = (0.5, 0.5, 0), so the holes' masses may differ from these."], "on_the_method": {"known_error": "We have no test on crystals of molecules or on bands as narrow as its electrons' and holes', whose masses depend strongly on the functional, and whose real carriers often hop as small polarons."}}, "run_times": {"this_property": ["r²SCAN+rVV10 single point with band energies, 4 runs (80 atoms, 18 k-points): from 25 s (bands at 46 k-points) to 89 s (bands at 239 k-points) on 16 vCPUs, summing to 3.9 min.", "BoltzTraP2, band interpolation and Boltzmann transport (80 atoms, 8 bands, 245 irreducible k-points): 3 s on 4 vCPUs (Intel Xeon).", "Together these used 62 vCPU-minutes."]}}